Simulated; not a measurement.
{"formula": "NaPbB5O9", "space_group": "P2_1/c", "property": "point defect", "of": {"defect": "Pb on Na's site"}, "method": {"name": "HSE06 supercell at one k-point, with the atoms held where r²SCAN left them after a search in PBEsol, and corrected for its size", "program": "VASP 6.6.1, with our DFT code for the band gap and the permittivities, and pydefect 0.10.1 for the correction"}, "notes": ["Charges from +3 to −1 were calculated, in a supercell of 128 atoms whose images lie 9.4 Å apart. There, at one mean-value k-point, away from Γ, VASP relaxed 19 defect structures with PBEsol, and then, with r²SCAN, the best at each charge that the defect held. A relaxation stops, often at its first step in the second functional, once it is predicted to gain under 4 meV more in the first or 8 meV in the second, and that gain is counted. One that runs out of steps may have up to 50 meV left. The size correction (after Kumagai and Oba) uses a static permittivity of 6.2 to 10.6 by axis.", "Only the nearest neighbours are listed, so longer bonds may be left out.", "In such a compound of Pb, HSE06's gap may be too wide as well as too narrow, and the levels' depths err with it.", "The remaining notes are on the crystal's structure and ground state.", "The gap in r²SCAN is typically 20 to 30% too narrow, by our tests.", "With spin–orbit coupling a gap in r²SCAN is usually too narrow, so it needn't be nearer the real one than the gap without."], "caution": "Some of these results are doubtful; see the notes after them.", "structure": {"cell": {"a": 6.525, "b": 13.067, "c": 8.594, "beta": 104.74}, "sites": [["Na", "4e", 0.0351, 0.0886, 0.3704], ["Pb", "4e", 0.4107, 0.7112, 0.4442], ["B", "4e", 0.0449, 0.1516, 0.8535], ["B", "4e", 0.0806, 0.2455, 0.1178], ["B", "4e", 0.2934, 0.5516, 0.7538], ["B", "4e", 0.3349, 0.1129, 0.7257], ["B", "4e", 0.4105, 0.562, 0.1314], ["O", "4e", 0.0044, 0.6733, 0.4933], ["O", "4e", 0.0107, 0.7436, 0.7556], ["O", "4e", 0.0828, 0.5636, 0.7211], ["O", "4e", 0.2463, 0.1934, 0.6024], ["O", "4e", 0.267, 0.1287, 0.8706], ["O", "4e", 0.2722, 0.0139, 0.6492], ["O", "4e", 0.3334, 0.6526, 0.0731], ["O", "4e", 0.3715, 0.0426, 0.3181], ["O", "4e", 0.4309, 0.6264, 0.7312]], "relaxed_in": "r²SCAN", "starting_structure": "a measured one from the Crystallography Open Database"}, "values": {"host_band_gap_eV": 5.95, "stable_charges": null, "transition_levels": [{"charges": "+3/+1", "above_valence_band_eV": null, "below_conduction_band_eV": null}, {"charges": "+1/0", "above_valence_band_eV": null, "below_conduction_band_eV": null}, {"charges": "0/-1", "above_valence_band_eV": null, "below_conduction_band_eV": null}]}, "ground_state": {"method": "r²SCAN", "program": "our DFT code", "energy_above_hull_meV_per_atom": 0, "magnetic_order": "none"}, "notes_on_the_results": {"notes": ["VASP then ran HSE06 on four of the defect's structures and on the perfect cell, with the atoms held. Those are the states that were stable in r²SCAN or might become so, and the hybrid hasn't tested any other charge. The valence-band top is the perfect cell's highest level, moved by r²SCAN's step from its k-point to the true top, and the gap of 5.9 eV is HSE06's by our DFT code. These values leave out spin–orbit coupling, which narrows the ground state's gap by 0.43 eV.", "The study in r²SCAN has these doubts. At a charge of +3, but for the move of the valence-band top to HSE06's, holes are bound hardly more deeply than in the perfect crystal, if at all, and may lie on the host. So that charge isn't counted. Whether a charge more positive than +1 is stable isn't known, since that turns on an energy that this method can't give. The hybrid ran only on its structures, so a level beside a charge of +3 isn't settled here either.", "As the Fermi level rises through the gap, the defect's charge seems to go from +3 to +1, then 0, then −1. (+3/+1) isn't settled: at a charge of +2, not every starting structure settled in the search for a distortion that traps its electron. Whatever that state's energy, the charges +3 and +1 cross 0.48 eV above the valence-band top and 5.47 eV below the conduction-band bottom. The charge of +1 may not be stable at all, since the state at a charge of +2 may lie lower. (+1/0) isn't settled, and came out 4.55 eV above the valence-band top and 1.40 eV below the conduction-band bottom. (0/−1) isn't settled, and came out 5.04 eV above the valence-band top and 0.91 eV below the conduction-band bottom.", "Counting from the valence-band top, the study from r²SCAN's energies, in the same gap, has (+3/+1) unsettled at 0.51 eV; (+1/0) at 4.54 eV; (0/−1) at 5.07 eV. Not all of that study's levels are settled.", "At a charge of +3, it has 7 O at 2.50 to 2.67 Å and 3 B at 3.01 Å, where Na had 7 O at 2.38 to 2.70 Å and 3 B at 2.84 to 3.00 Å, and one O atom has moved 1.1 Å off its site. At a charge of +1, it has 7 O at 2.45 to 2.67 Å and 2 B at 2.97 Å, where Na had 7 O at 2.38 to 2.70 Å and 2 B at 2.84 to 2.92 Å. At a charge of 0, with one unpaired electron and 74% of the atoms' spin on two Pb, it has 6 O at 2.46 to 2.92 Å and 1 B at 2.83 Å, where Na had 7 O at 2.38 to 2.70 Å and 2 B at 2.84 to 2.92 Å (of which 1 B is now 3.06 Å away and 2 O are now 3.14 to 3.31 Å away), and lies 0.6 Å off the site. At a charge of −1, it has 5 O at 2.50 to 2.81 Å and 2 B at 2.74 to 2.95 Å, where Na had 7 O at 2.38 to 2.70 Å and 3 B at 2.84 to 3.05 Å (of which 1 B is now 3.22 Å away and 3 O are now 3.06 to 3.63 Å away), and lies 0.9 Å off the site, and one O atom has moved 0.8 Å away from the defect's site.", "Not every starting structure settled in the search for a distortion that traps an electron at a charge of +3, so a lower state at a charge of +2 may have been missed.", "The remaining notes are on the crystal's structure and ground state.", "The ground state's band edges weren't searched for again with spin–orbit coupling, so its gap with that may be too wide."], "on_the_method": {"known_error": "This sort of defect wasn't checked systematically, but donors' levels deeper than 0.1 eV were 0.3 eV from measured ones on average, and anion vacancies' 0.5 eV."}}, "run_times": {"this_property": ["Our DFT code, r²SCAN single point (64 atoms, 20 k-points): 11 s on 16 vCPUs (AMD EPYC).", "Our DFT code, HSE06 single point with band energies (64 atoms, 8 k-points, bands at 1 k-point): 4.0 min on 32 vCPUs (AMD EPYC).", "Our DFT code, r²SCAN single point with band energies (64 atoms, 45 k-points, bands at 4 k-points): 17 s on 16 vCPUs (AMD EPYC).", "Our DFT code, r²SCAN DFPT Γ-point phonons, permittivity and Born charges with their ground state (64 atoms, 20 k-points, further k-points of its own for the field's response): 5.8 min on 16 vCPUs (AMD EPYC).", "pydefect, finite-size charge corrections, 28 runs: 2 to 5 s each on 4 vCPUs, summing to 92 s.", "Its runs, timed or not, include those on the perfect crystal, and the semilocal search for the defect's structures."]}}